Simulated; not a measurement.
{"material": "Au(111) on MgO(110) (rock salt structure)", "family": "metal films on oxides and halides", "design": {"metal": "Au(111)", "substrate": "MgO(110)"}, "interface": "Au(111) on MgO(110) (rock salt structure)", "metal_structure": "fcc", "model": "A clean film on a clean face, at 0 K. It is strained to a common cell with at least six of its atoms to a layer, and never to a smaller one or a multiple of that, even where the two lattices match, so it usually meets the face at many different sites. The work of adhesion is the work to part them, or twice the metal's surface energy if that is less. The contact angle follows from it by the Young–Dupré equation.", "method": "r²SCAN+rVV10 with PAW at 450 eV, in the DFT code. The learned potential PET-MAD searched for the face's reconstruction and the film's placing, and DFT relaxed the lowest that it found, with the ceramic's lower half held and the film's outer layers rigid. There is no dipole correction. Each material's crystal and surface energy, and an insulator's band edges, were calculated once beforehand, and aren't among this design's timed runs.", "check_against_measurements": {"summary": "The work of adhesion was compared with published wetting, mostly read at second hand (Harding 1970, Ogino 1973, Li 1992, Gladkikh 2015, and others). Nearly all is of liquid drops, whose works were divided by 0.78, the median ratio of the liquids' measured tensions to the calculated surface energies. On 46 pairs, changes were 0.73 J/m² off, against 0.84 for predicting none, but changes of substrate alone were no better than predicting none, and Fe, Co and Ni on silica came out about 1 J/m² too low. So the least change is supported only for a change of metal. A single contact angle, fitted to all pairs, does better, at 0.60. Pairs that reacted in the laboratory were left out, though some are allowed here, such as Ti on MgO. The angle was not scored, and the height and the barrier are unchecked. Three pairs that were found later, on Y₂O₃ and BaTiO₃, were missed by 0.4 to 0.6 J/m², and leave those figures nearly as they are. Only 16 of the listed crystals were compared, so the rest are unchecked, as are films of Sb, Bi and compounds.", "properties": {"work of adhesion": {"bar": "missed, with an error in a change of 0.73 J/m² where at most 0.45 was allowed, and 73% of signs right where 80% were needed", "least_change_taken_as_resolved": "0.8 J/m²"}}, "failed": {"a work of adhesion's change between two substrates": "an error in a change of 0.68 J/m², against a bar of 0.45 and 0.60 for predicting no change"}}, "work_of_adhesion_J_per_m2": 1.28, "work_to_part_J_per_m2": 1.28, "work_to_part_before_sides_relax_J_per_m2": 1.36, "work_to_part_by_PET_MAD_J_per_m2": 0.84, "given_back_as_sides_relax_J_per_m2": {"film": 0.04, "ceramic": 0.03}, "contact_angle_degrees": 87, "metal_surface_energy_J_per_m2": 1.22, "ceramic_surface_energy_mean_of_both_faces_J_per_m2": 2.67, "first_layer_above_highest_ceramic_atom_angstrom": 2.43, "first_layer_to_nearest_ceramic_atom": {"Au–O": {"least_angstrom": 2.39, "mean_angstrom": 2.84, "film_atoms": 10, "film_atoms_near_the_least": 5, "near_means_within_angstrom": 0.35}, "Au–Mg": {"least_angstrom": 2.66, "mean_angstrom": 2.86, "film_atoms": 10, "film_atoms_near_the_least": 8, "near_means_within_angstrom": 0.35}}, "in_the_top_angstrom_of_a_cell_of_the_bare_face": "1 O and 1 Mg", "area_angstrom2": 74.7, "film_principal_strains": [0.0232, 0.0025], "angle_as_laid_between_film_shortest_in_plane_bond_and_face_shortest_repeat_degrees": 25.2, "k_mesh": [5, 2, 1], "electron_barrier_with_HSE06_edges_eV": 3.92, "ceramic_HSE06_gap_on_its_mesh_eV": 6.61, "barrier_range_over_the_middle_atoms_eV": 0.29, "barrier_definition": "The bulk's HSE06 conduction edge, lined up on the electrostatic potential at the slab's middle atoms, less the slab's r²SCAN+rVV10 Fermi level. The range is the span of those atoms' line-ups. That span is between single sites of a thin, relaxed slab, and isn't the mean's error. In 173 test designs the innermost atoms alone moved the mean by at most about 0.25 eV.", "bulk_HSE06_and_r2SCAN_edges_seconds_on_16_CPUs": 3, "structure_relaxed_by_PET_MAD": {"cell_angstrom": [[2.966, 4.195, 0.0], [-11.866, 8.39, 0.0], [0.0, 0.0, 27.945]], "elements": ["O", "O", "O", "O", "O", "O", "Mg", "Mg", "Mg", "Mg", "Mg", "Mg", "O", "O", "O", "O", "O", "O", "Mg", "Mg", "Mg", "Mg", "Mg", "Mg", "O", "O", "O", "O", "O", "O", "Mg", "Mg", "Mg", "Mg", "Mg", "Mg", "O", "O", "O", "O", "O", "O", "Mg", "Mg", "Mg", "Mg", "Mg", "Mg", "O", "O", "O", "O", "O", "O", "Mg", "Mg", "Mg", "Mg", "Mg", "Mg", "O", "O", "O", "O", "O", "O", "Mg", "Mg", "Mg", "Mg", "Mg", "Mg", "Au", "Au", "Au", "Au", "Au", "Au", "Au", "Au", "Au", "Au", "Au", "Au", "Au", "Au", "Au", "Au", "Au", "Au", "Au", "Au", "Au", "Au", "Au", "Au", "Au", "Au", "Au", "Au", "Au", "Au", "Au", "Au", "Au", "Au", "Au", "Au", "Au", "Au", "Au", "Au"], "positions_angstrom": [[-8.902, 10.49, 5.5], [-5.936, 6.295, 5.5], [-8.902, 6.295, 5.5], [-2.969, 6.295, 5.5], [-0.003, 2.1, 5.5], [-2.969, 2.1, 5.5], [-8.902, 8.39, 5.569], [-2.969, 8.39, 5.569], [-5.935, 8.39, 5.569], [-2.969, 4.195, 5.569], [2.964, 4.195, 5.569], [-0.002, 4.195, 5.569], [-7.418, 8.391, 6.916], [-4.452, 4.196, 6.916], [-4.452, 8.391, 6.916], [-1.485, 4.196, 6.916], [-10.384, 8.391, 6.916], [1.481, 4.196, 6.916], [-7.417, 10.488, 6.87], [-4.451, 6.293, 6.87], [-7.417, 6.293, 6.87], [-1.484, 6.293, 6.87], [1.482, 2.097, 6.87], [-1.484, 2.097, 6.87], [-8.899, 10.488, 8.44], [-5.933, 6.293, 8.44], [-8.899, 6.293, 8.44], [-2.966, 6.293, 8.44], [-0.0, 2.098, 8.44], [-2.966, 2.098, 8.44], [-8.899, 8.39, 8.44], [-5.933, 4.195, 8.44], [-5.933, 8.39, 8.44], [-2.966, 4.195, 8.44], [0.0, 0.0, 8.44], [-0.0, 4.195, 8.44], [-7.414, 8.39, 9.883], [-4.449, 4.194, 9.886], [-4.448, 8.391, 9.882], [-1.483, 4.197, 9.89], [-10.383, 8.391, 9.884], [1.484, 4.195, 9.877], [-7.415, 10.487, 9.901], [-4.45, 6.293, 9.898], [-7.415, 6.295, 9.9], [-1.482, 6.292, 9.894], [1.485, 2.095, 9.9], [-1.48, 2.095, 9.896], [-8.894, 10.479, 11.41], [-5.928, 6.292, 11.41], [-5.935, 10.495, 11.409], [-2.969, 6.288, 11.407], [-0.001, 2.102, 11.406], [0.004, 6.295, 11.406], [-8.897, 8.389, 11.45], [-2.968, 8.391, 11.448], [-5.924, 8.395, 11.44], [-2.966, 4.192, 11.442], [2.964, 4.191, 11.439], [0.009, 4.193, 11.446], [-7.396, 8.381, 12.796], [-4.442, 4.175, 12.802], [-4.44, 8.403, 12.794], [-1.487, 4.211, 12.811], [-10.4, 8.394, 12.799], [1.482, 4.189, 12.783], [-7.411, 10.485, 12.829], [-4.457, 6.297, 12.805], [-7.428, 6.303, 12.818], [-1.486, 6.288, 12.794], [1.5, 2.093, 12.817], [-1.471, 2.087, 12.799], [1.388, 8.858, 15.248], [1.066, 5.943, 15.431], [-0.973, 10.594, 15.438], [-1.31, 7.675, 15.267], [-3.445, 12.234, 15.236], [-3.685, 9.321, 15.299], [-5.749, 14.002, 15.338], [-6.052, 10.933, 15.353], [-8.133, 15.576, 15.363], [-8.371, 12.677, 15.224], [-0.665, 6.076, 17.667], [2.064, 7.366, 17.731], [-2.972, 7.796, 17.73], [-0.31, 8.993, 17.711], [-5.381, 9.401, 17.708], [-2.729, 10.707, 17.681], [-7.732, 11.129, 17.72], [-5.071, 12.38, 17.703], [-10.082, 12.786, 17.717], [-7.448, 14.032, 17.708], [0.362, 7.47, 20.078], [0.065, 4.534, 20.078], [-2.011, 9.148, 20.078], [-2.308, 6.212, 20.078], [-4.384, 10.826, 20.078], [-4.681, 7.89, 20.078], [-6.758, 12.504, 20.078], [-7.054, 9.568, 20.078], [-9.131, 14.182, 20.078], [-9.428, 11.246, 20.078], [1.351, 8.868, 22.445], [1.054, 5.932, 22.445], [-1.022, 10.547, 22.445], [-1.319, 7.61, 22.445], [-3.396, 12.225, 22.445], [-3.692, 9.288, 22.445], [-5.769, 13.903, 22.445], [-6.066, 10.966, 22.445], [-8.142, 15.581, 22.445], [-8.439, 12.644, 22.445]]}, "structure_relaxed_by_DFT": {"cell_angstrom": [[2.966, 4.195, 0.0], [-11.866, 8.39, 0.0], [0.0, 0.0, 27.945]], "elements": ["O", "O", "O", "O", "O", "O", "Mg", "Mg", "Mg", "Mg", "Mg", "Mg", "O", "O", "O", "O", "O", "O", "Mg", "Mg", "Mg", "Mg", "Mg", "Mg", "O", "O", "O", "O", "O", "O", "Mg", "Mg", "Mg", "Mg", "Mg", "Mg", "O", "O", "O", "O", "O", "O", "Mg", "Mg", "Mg", "Mg", "Mg", "Mg", "O", "O", "O", "O", "O", "O", "Mg", "Mg", "Mg", "Mg", "Mg", "Mg", "O", "O", "O", "O", "O", "O", "Mg", "Mg", "Mg", "Mg", "Mg", "Mg", "Au", "Au", "Au", "Au", "Au", "Au", "Au", "Au", "Au", "Au", "Au", "Au", "Au", "Au", "Au", "Au", "Au", "Au", "Au", "Au", "Au", "Au", "Au", "Au", "Au", "Au", "Au", "Au", "Au", "Au", "Au", "Au", "Au", "Au", "Au", "Au", "Au", "Au", "Au", "Au"], "positions_angstrom": [[-8.902, 10.49, 5.5], [-5.936, 6.295, 5.5], [-8.902, 6.295, 5.5], [-2.969, 6.295, 5.5], [-0.003, 2.1, 5.5], [-2.969, 2.1, 5.5], [-8.902, 8.39, 5.569], [-2.969, 8.39, 5.569], [-5.935, 8.39, 5.569], [-2.969, 4.195, 5.569], [2.964, 4.195, 5.569], [-0.002, 4.195, 5.569], [-7.418, 8.391, 6.916], [-4.452, 4.196, 6.916], [-4.452, 8.391, 6.916], [-1.485, 4.196, 6.916], [-10.384, 8.391, 6.916], [1.481, 4.196, 6.916], [-7.417, 10.488, 6.87], [-4.451, 6.293, 6.87], [-7.417, 6.293, 6.87], [-1.484, 6.293, 6.87], [1.482, 2.097, 6.87], [-1.484, 2.097, 6.87], [-8.899, 10.488, 8.44], [-5.933, 6.293, 8.44], [-8.899, 6.293, 8.44], [-2.966, 6.293, 8.44], [0.0, 2.098, 8.44], [-2.966, 2.098, 8.44], [-8.899, 8.39, 8.44], [-5.933, 4.195, 8.44], [-5.933, 8.39, 8.44], [-2.966, 4.195, 8.44], [0.0, 0.0, 8.44], [0.0, 4.195, 8.44], [-7.414, 8.39, 9.901], [-4.45, 4.194, 9.907], [-4.448, 8.391, 9.899], [-1.483, 4.196, 9.908], [-10.382, 8.39, 9.902], [1.484, 4.194, 9.893], [-7.415, 10.487, 9.888], [-4.451, 6.293, 9.885], [-7.415, 6.295, 9.886], [-1.483, 6.292, 9.881], [1.485, 2.095, 9.884], [-1.48, 2.096, 9.882], [-8.891, 10.478, 11.416], [-5.929, 6.292, 11.418], [-5.936, 10.496, 11.416], [-2.972, 6.287, 11.417], [0.002, 2.099, 11.412], [0.005, 6.294, 11.413], [-8.896, 8.389, 11.442], [-2.968, 8.391, 11.44], [-5.924, 8.396, 11.43], [-2.968, 4.192, 11.435], [2.964, 4.189, 11.427], [0.011, 4.193, 11.435], [-7.391, 8.383, 12.808], [-4.44, 4.172, 12.819], [-4.437, 8.405, 12.804], [-1.486, 4.209, 12.818], [-10.404, 8.394, 12.808], [1.482, 4.186, 12.79], [-7.411, 10.486, 12.817], [-4.464, 6.301, 12.795], [-7.433, 6.304, 12.798], [-1.484, 6.285, 12.771], [1.504, 2.093, 12.795], [-1.466, 2.086, 12.783], [1.397, 8.873, 15.159], [1.063, 5.96, 15.391], [-0.961, 10.602, 15.404], [-1.301, 7.701, 15.182], [-3.447, 12.22, 15.137], [-3.676, 9.311, 15.217], [-5.749, 14.023, 15.28], [-6.047, 10.924, 15.298], [-8.131, 15.611, 15.286], [-8.346, 12.705, 15.131], [-0.692, 6.077, 17.562], [2.07, 7.38, 17.63], [-2.97, 7.811, 17.635], [-0.31, 8.98, 17.613], [-5.389, 9.383, 17.6], [-2.752, 10.71, 17.578], [-7.733, 11.139, 17.618], [-5.077, 12.386, 17.599], [-10.074, 12.786, 17.614], [-7.457, 14.03, 17.597], [0.355, 7.467, 19.928], [0.058, 4.53, 19.928], [-2.018, 9.145, 19.928], [-2.315, 6.208, 19.928], [-4.391, 10.823, 19.928], [-4.688, 7.886, 19.928], [-6.764, 12.501, 19.928], [-7.061, 9.564, 19.928], [-9.138, 14.179, 19.928], [-9.434, 11.243, 19.928], [1.344, 8.865, 22.295], [1.047, 5.929, 22.295], [-1.029, 10.543, 22.295], [-1.326, 7.607, 22.295], [-3.402, 12.222, 22.295], [-3.699, 9.285, 22.295], [-5.776, 13.9, 22.295], [-6.072, 10.963, 22.295], [-8.149, 15.578, 22.295], [-8.445, 12.641, 22.295]]}, "run_times": ["search of a film's placings with PET-MAD (112 atoms): 41 s on 16 vCPUs (Intel Xeon).", "r²SCAN+rVV10 relaxation of a slab, 5 runs (40 to 112 atoms): 67 to 229 s each on 16 vCPUs (AMD EPYC, Intel Xeon).", "r²SCAN+rVV10 levels of a slab (112 atoms): 112 s on 16 vCPUs (AMD EPYC)."]}